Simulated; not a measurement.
{"material": "amorphous Sb₆₀Se₃₀Te₁₀", "nominal_atomic_percent": {"Sb": 60.0, "Se": 30.0, "Te": 10.0}, "how_its_cells_were_made": "A learned potential (a NEP) cooled 6 melts of about 100 atoms (starting temperature 1200 K) at 0.7 to 2.1 K/ps, under 0.3 GPa, and another, PET-MAD, annealed them. VASP, in r²SCAN+rVV10 without spin, then relaxed each glass's atoms and volume at 0 K. The melts were cooled under a load, which was chosen to bring six trial glasses near their measured densities. So fast a quench leaves more disorder than a real glass has, and the composition may really crystallise or unmix.", "cell": "Number 3 of 5. One cell's values scatter about the glass's.", "atoms_in_the_cell": {"Sb": 60, "Se": 30, "Te": 10}, "structure": {"method": "A learned potential's quench, last relaxed in r²SCAN+rVV10 by our DFT code.", "cubic_cell_side_angstrom": 14.673, "positions_angstrom": {"Sb": [[1.69, 11.97, 14.42], [10.95, 7.25, 13.08], [7.48, 13.06, 11.73], [0.1, 4.84, 11.25], [7.21, 10.03, 8.64], [10.98, 10.61, 1.13], [4.48, 0.77, 9.8], [1.32, 6.98, 7.69], [3.98, 11.04, 10.66], [13.63, 1.6, 0.79], [1.8, 3.02, 8.01], [3.51, 6.44, 3.98], [12.38, 2.41, 3.3], [8.66, 8.86, 11.0], [2.61, 13.76, 8.32], [11.61, 14.12, 9.44], [1.83, 2.18, 3.65], [10.92, 5.22, 9.94], [0.21, 0.64, 8.64], [7.39, 7.95, 6.6], [5.97, 12.88, 9.37], [14.45, 8.77, 10.77], [7.32, 5.27, 4.59], [5.67, 12.22, 13.8], [13.23, 2.43, 11.89], [13.18, 5.53, 14.07], [9.17, 4.99, 12.29], [10.22, 7.81, 1.14], [3.88, 12.95, 4.17], [8.56, 1.01, 12.08], [10.7, 0.04, 2.88], [6.19, 3.24, 12.98], [10.06, 8.85, 6.13], [13.09, 7.7, 1.34], [6.02, 9.53, 4.52], [4.99, 3.77, 5.65], [7.89, 3.46, 2.27], [4.47, 5.08, 11.47], [10.8, 6.6, 4.43], [13.61, 11.41, 7.57], [3.87, 8.55, 0.24], [13.45, 7.77, 4.2], [1.74, 9.78, 3.45], [9.06, 12.36, 6.23], [9.33, 4.52, 7.59], [6.09, 1.78, 7.55], [14.11, 12.6, 12.55], [0.7, 0.53, 11.51], [2.48, 3.04, 10.81], [10.46, 1.94, 6.99], [11.54, 13.58, 5.47], [7.17, 14.26, 5.15], [3.7, 4.33, 0.85], [11.12, 14.31, 12.31], [14.23, 4.75, 8.41], [10.09, 11.57, 12.13], [5.91, 6.34, 9.09], [11.39, 3.27, 14.36], [6.12, 0.17, 1.06], [14.38, 13.13, 3.07]], "Se": [[3.93, 2.25, 14.0], [10.29, 4.48, 1.85], [6.05, 6.94, 2.96], [3.57, 8.59, 5.43], [2.17, 7.28, 1.82], [12.5, 13.69, 1.07], [1.64, 11.96, 5.05], [1.95, 9.57, 13.44], [3.84, 10.63, 2.07], [10.02, 7.63, 9.2], [5.39, 11.75, 6.0], [8.93, 11.56, 14.47], [5.66, 9.99, 12.38], [11.65, 4.91, 6.17], [3.04, 6.01, 13.46], [0.45, 11.33, 10.49], [6.61, 4.89, 0.33], [2.1, 7.87, 10.27], [7.28, 6.79, 11.89], [7.29, 13.21, 2.73], [4.81, 9.1, 8.91], [8.98, 1.65, 4.76], [8.38, 1.17, 0.08], [11.63, 2.39, 9.86], [14.6, 10.91, 1.69], [3.59, 13.25, 12.66], [4.0, 5.43, 7.54], [11.41, 11.46, 8.93], [9.2, 0.04, 8.43], [12.59, 11.18, 5.11]], "Te": [[9.06, 10.46, 3.97], [0.8, 3.9, 1.54], [12.43, 10.11, 13.35], [13.5, 8.53, 7.96], [3.44, 0.45, 5.98], [1.87, 14.62, 1.83], [5.08, 1.99, 3.02], [14.27, 1.25, 5.13], [7.09, 3.57, 9.51], [0.52, 5.7, 4.98]]}}, "density": {"method": "The volume that VASP's r²SCAN+rVV10 gave after the learned potential's quench.", "known_error": "It was about 4% under the measured density in 32 chalcogenide glasses and films.", "g_per_cm3": 5.76}, "thermal_conductivity": {"method": "Calculated by the harmonic theory of Allen and Feldman, in r²SCAN+rVV10 without spin, by our plane-wave PAW DFT code. That relaxed the cell's atoms again at its volume, to 0.003 eV/Å, and found its force constants by perturbation theory, at 300 eV and Γ. They were interpolated to 4×4×4 wavevectors. The long-ranged forces of the Born charges are left out in this cell, where the filled and empty levels at that k-point, which may be a defect's, lie within 0.5 eV, and the levels there are smeared by 0.05 eV. A mode's diffusivity sums its couplings to the others by the heat flux, and we gave that sum's delta function a Gaussian's standard deviation of 0.32 meV, which is four spacings of the lower half of the modes. The modes have Bose–Einstein statistics, and the structure is frozen at every temperature. Anharmonicity, the long free paths of sound waves, any electrons' heat and a film's interfaces are left out.", "known_error": "It usually reads low, and it failed its check on changes. For about 35 chalcogenide glasses and films at room temperature, it gave a median of about 0.75 of the measured value, and 0.6 to 1.15 for eight in ten. Most bulk selenides read about 0.7, as did Ge₂Sb₂Te₅, the best-measured film, while one laboratory's films and two Te-rich glasses mostly read high. It followed the changes among bulk Ge–Ga–Se glasses, but among like tellurides it did worse than assuming none. Other temperatures are unchecked, and many such glasses soften or crystallise below 600 K.", "cautions": ["Some of these results are doubtful; see the notes after them."], "at_300_k_w_per_m_k": 0.191, "along_x_y_and_z_at_300_k_w_per_m_k": [0.175, 0.228, 0.169], "by_temperature_w_per_m_k": {"100 K": 0.176, "150 K": 0.185, "200 K": 0.188, "250 K": 0.19, "300 K": 0.191, "400 K": 0.192, "500 K": 0.192, "600 K": 0.192}, "notes_on_the_results": {"cautions": ["In this cell, some interpolated modes away from Γ are imaginary, and are left out."]}}, "notes_on_the_results": {"remarks": ["3 of the 6 melts showed Bragg peaks at first, and ended amorphous only when cooled again, faster.", "One melt gave no relaxation. The relaxation stalled."]}, "run_times": ["r²SCAN+rVV10 relaxation, perturbation theory and Allen–Feldman sums in our DFT code (100 atoms): 1,076 s on 16 vCPUs (AMD EPYC)."]}